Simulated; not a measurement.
{"formula": "K3Mn2F7", "space_group": "I4/mmm", "property": "band gap", "method": {"name": "HSE06, without phonons or spin–orbit coupling", "program": "dft", "known_error": "We have no test on such salts of divalent manganese, and in our tests on ten ionic halides without moments, to which it gave 4 to 6 eV, HSE06 was 1.1 to 2.6 eV narrower than the measured band gap."}, "notes": ["Whether the gap is direct is judged in the zone of the magnetic cell, which is twice as large as the crystal's primitive cell and folds its bands.", "Excitations within a partly filled d shell can absorb light far below this gap.", "The remaining notes are on the crystal's structure and ground state.", "r²SCAN+U can choose the wrong magnetic order, or give one to a crystal that really has none."], "values": {"band_gap_eV": 4.98, "gap_type": "indirect", "least_direct_gap_eV": 5.03, "sizes_of_the_largest_moments_within_atomic_spheres_μB": {"Mn": 4.23}}, "structure": {"cell": {"a": 4.189, "c": 21.516}, "sites": [["K", "2a", 0, 0, 0], ["K", "4e", 0, 0, 0.1849], ["Mn", "4e", 0, 0, 0.4017], ["F", "2b", 0, 0, 0.5], ["F", "4e", 0, 0, 0.3046], ["F", "8g", 0, 0.5, 0.0962]], "relaxed_in": "r²SCAN+U (U = 1.7 eV on Mn)", "starting_structure": "a calculated one from the Materials Project"}, "ground_state": {"method": "r²SCAN+U", "program": "dft", "energy_above_hull_meV_per_atom": 0, "band_gap_eV": 3.94, "magnetic_order": "antiferromagnetic"}, "run_times": {"this_property": ["HSE06 single point with band energies (24 atoms, 20 k-points, bands at 6 k-points, spin-polarised): 67 s on 16 vCPUs (AMD EPYC)."]}}